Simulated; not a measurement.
{"formula": "La4Cu3MoO12", "space_group": "P2_1/m", "property": "magnetic ground state among collinear orders", "method": {"name": "r²SCAN+U (U = 3 eV on Cu and 2.7 eV on Mo)", "program": "dft", "known_error": "It can choose the wrong order, or give one to a crystal that really has none, and on three antiferromagnets of divalent Cu in our tests, r²SCAN with a U made the strongest coupling 1.3 to 1.9 times the measured one. Its competing phases and elements may have used one too. Put on one zero, their energies agreed within 0.13 meV per atom in nine of ten, but about one magnetic run in fifty ended in another state."}, "notes": ["The moments are spins alone, and a site's is that within a sphere whose radius is about 0.4 of its atom's shortest bond.", "A label such as Cu1 counts that element's sites, in the structure's order.", "In our tests on ten oxides and oxychlorides of divalent Cu, the gap in r²SCAN with a U missed measured ones by 0.4 eV on average, and was from 1.0 too narrow to 0.4 too wide."], "caution": "Some of these results are doubtful; see the notes after them.", "structure": {"cell": {"a": 6.884, "b": 10.948, "c": 7.93, "beta": 90.06}, "sites": [["La", "4f", 0.2385, 0.0006, 0.1303], ["La", "4f", 0.2501, 0.0008, 0.6201], ["Cu", "2e", 0.4588, 0.25, 0.3697], ["Cu", "2e", 0.8882, 0.25, 0.1587], ["Cu", "2e", 0.8913, 0.25, 0.5902], ["Mo", "2e", 0.419, 0.25, 0.8769], ["O", "2e", 0.2869, 0.25, 0.0756], ["O", "2e", 0.2877, 0.25, 0.6785], ["O", "2e", 0.6841, 0.25, 0.8749], ["O", "2e", 0.7454, 0.25, 0.3752], ["O", "4f", 0.0834, 0.5843, 0.8732], ["O", "4f", 0.0828, 0.585, 0.377], ["O", "4f", 0.4141, 0.0846, 0.3737], ["O", "4f", 0.4188, 0.0761, 0.8771]], "relaxed_in": "r²SCAN+U (U = 3 eV on Cu and 2.7 eV on Mo)", "starting_structure": "a calculated one from the Materials Project"}, "values": {"magnetic_order": "antiferromagnetic", "kind_of_order_is_decided_in_this_method": false, "net_moment_μB_per_formula_unit": 0.0, "site_moments_μB": {"Cu1": [0.6, -0.6], "Cu2": [0.62, -0.62], "Cu3": [0.62, -0.62], "O4": [0.14, -0.14], "O5": [0.05, -0.05], "O6": [0.05, -0.05], "O7": [0.05, -0.05]}, "list_of_orders": [{"order": "spins opposed in all of the Cu1–Cu2 pairs at 3.37 Å, all at 4.31 Å, all of the Cu2–Cu3 pairs at 4.48 Å and none of the Cu3–Cu3 pairs at 5.87 Å", "energy_meV_per_magnetic_atom": -41}, {"order": "spins opposed in all of the Cu1–Cu2 pairs at 3.37 Å, all at 4.31 Å, all of the Cu2–Cu3 pairs at 4.48 Å and half of the Cu3–Cu3 pairs at 5.87 Å", "energy_meV_per_magnetic_atom": -40}, {"order": "the ground state's order (spins opposed in all of the Cu1–Cu2 pairs at 3.37 Å, all at 4.31 Å, none of the Cu2–Cu3 pairs at 4.48 Å and all of the Cu3–Cu3 pairs at 5.87 Å)", "energy_meV_per_magnetic_atom": -40}, {"order": "parallel spins", "energy_meV_per_magnetic_atom": 0}]}, "ground_state": {"method": "r²SCAN+U", "program": "dft", "energy_above_hull_meV_per_atom": 16}, "notes_on_the_results": {"notes": ["By their coarse meshes of k-points, the list's energies can be several meV off.", "The magnetic order is undecided, since the lowest states are too close to rank with confidence. One of them has a net moment of 1.0 μB per formula unit, and the values are for another. Spins are opposed in all of the Cu1–Cu2 pairs at 3.40 Å and in none of the Cu2–Cu3 pairs at 3.42 Å. The spins form alternating (001) layers, 1.8 to 2.5 Å apart.", "No state is clearly lower than this one, of those found from 44 collinear starts. The list's distances and energies, per Cu, are from rougher runs with fewer k-points, on the structure relaxed from parallel spins. With the two compared states relaxed and with the full k-points, this state lies 42 meV per Cu below parallel spins. The list leaves out further states, from −40 up.", "By our own fit to the orders' energies, the couplings compete. So a non-collinear order, which this search leaves out, may be lower.", "The electrons with a U may settle in several states, and this is the lowest that a search found in this cell."]}}